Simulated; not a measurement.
{"fragment": "Ta(N(CH3)2)3(NH2)", "formula": "TaC6H20N4", "face": "ε-TaN(10-11)", "about": "Part of a network of reactions for the thermal atomic layer deposition of TaN on itself. The slab was cut from the crystal at rev-vdW-DF2's lattice (a = 5.210, c = 2.913 Å), and is 9.2 Å thick, with its lowest 58% of atoms held and N outermost. In rev-vdW-DF2 it had the lowest surface energy of 12 endings with the film's own formula, of 4 low-index faces that aren't polar, each in its smallest cell. In rev-vdW-DF2's tests of this slab with Cl, CO and an adatom, a finer k-mesh than the energies' moved an energy of adsorption by up to 0.02 eV (0.7%), a wider cell (where the site was the same) by 0.006 eV (0.3%), and more held layers by 0.03 eV (1.1%), where the percentages are of those energies' mean size. Vibrations are taken on a rigid slab, so by the reduced mass the stretch of a bond to one of its N, other than H's, can be a quarter or more too low. The film is taken to be this form of the crystal, though it may grow in another, or be amorphous.", "method": "Plane-wave PAW DFT. rev-vdW-DF2 made the structures and vibrations, from starts that learned potentials proposed, and r²SCAN+rVV10, optB88-vdW and RPBE are single points on those structures. optB88-vdW is close kin to rev-vdW-DF2, so their agreement shows little, and RPBE has no dispersion, so it binds large fragments too weakly. A star marks what is adsorbed. Each fragment is alone in its cell on a clean face, where a film that grows is crowded and rough. Energies are electronic, with no zero-point energy unless they say so. The slab is Ta84N84, with its lowest 98 atoms held, in a cell of 1.96 nm² by 27.5 Å, with a dipole correction. Its k-mesh is 2×2 shifted for structures and 2×2 shifted for energies, which are extrapolated from a Gaussian smearing of 0.2 eV. Each energy had a search for lower electronic states. rev-vdW-DF2's also tested for a magnet, and the other methods have spin only where it found one. Free molecules and solids were relaxed in rev-vdW-DF2 too, in cells and meshes of their own, and each method has one cutoff for them and the slab. Atoms count as bonded within 1.22 times the sum of their covalent radii plus 0.1 Å, and hollows of different stacking aren't told apart. Wavenumbers are with the slab held still, so by the reduced mass the stretch of a bond to one of its atoms is too low, by up to about half where that atom is much the lighter.", "search": "The learned potential PET-MAD relaxed 112 starts, which were made by docking it at random sites. It then tried 96 changes to the lowest. Another learned potential relaxed 144 more starts. DFT relaxed 2 of the proposed structures.", "known_errors": ["Against 9 binding energies of H, O and small molecules on Ru, Rh and Ir, derived from measurements, the mean absolute error was 0.33 eV (29% of the mean size) in rev-vdW-DF2, 0.49 (43%) in r²SCAN+rVV10, 0.33 (29%) in optB88-vdW and 0.29 (25%) in RPBE. In rev-vdW-DF2, all of them were too strong. RPBE's error is mostly that of NH₃ and two alkanes, which it binds too weakly or not at all. In rev-vdW-DF2, 7 differences between them of over 0.2 eV (0.61 on average) were 25% off, and 100% had the right sign. So rev-vdW-DF2 missed our pass mark (0.2 eV and 25%, with differences under 50% off and 85% right in sign). Trends between faces are barely tested. No measured case had a halogen, a precursor or a large ligand, or was on Mo or a compound.", "In all 26 whole reactions that were checked against tabulated enthalpies (of metal halides, carbonyls and RuO₄), all four methods put the way from the gaseous precursor to the film too far uphill, by a mean 1.6 to 1.9 eV a molecule (47% to 57% of the mean size). Their spread doesn't show this error, and how it's shared among the steps is unknown.", "A random 75 early fragments were searched again, about three times as hard and from another seed. In rev-vdW-DF2 that found a state over 0.1 eV lower (3% of a mean formation energy) in 6 of them, by at most 0.8 eV. The larger ones among them had had about 50 to 65 starts on PET-MAD, where later ones have 112."], "first_starts_that_became_something_else_on_PET-MAD": {"Ta(N(CH3)2)2(NH2)* + N(CH3)2*": 11, "Ta(N(CH3)2)3* + NH2*": 7}, "formation_energy_eV": {"reaction": "Ta(solid) + 6 CH4(g) + 4 NH3(g) → Ta(N(CH3)2)3(NH2)* + 8 H2(g)", "rev-vdW-DF2": 0.28, "r²SCAN+rVV10": 0.47, "optB88-vdW": -0.2, "RPBE": 4.46, "range": "4.66 eV, 345% of their mean size (0.67 eV without RPBE)", "signs": "differ"}, "in_rev-vdW-DF2": {"bonded": "Ta to 1 N and 4 Ta; N to 1 Ta (×3)", "bonds_to_the_slab_Å": {"Ta1–N(s)": [2.27], "Ta1–Ta(s)": [2.87, 3.03, 3.26, 3.36], "N6–Ta(s)": [2.19], "N15–Ta(s)": [2.21], "N29–Ta(s)": [2.28]}, "own_bonds_Å": {"Ta1–N6": 2.3, "C2–N6": 1.48, "N6–C7": 1.49, "Ta1–N15": 2.37, "C11–N15": 1.49, "N15–C16": 1.49, "Ta1–N24": 1.99, "C20–N24": 1.46, "N24–C25": 1.45, "Ta1–N29": 2.09}, "bader_charge_e": -0.31, "bader_charges_e": {"Ta1": 1.77, "C2": 0.29, "N6": -1.17, "C7": 0.29, "C11": 0.28, "N15": -1.18, "C16": 0.3, "C20": 0.32, "N24": -1.11, "C25": 0.34, "N29": -1.28}, "work_function_eV": {"clean": 4.27, "with_it": 3.39}, "d_band_centre_of_the_bonded_atoms_when_clean_eV": 0.9, "largest_move_of_a_slab_atom_Å": 0.17, "wavenumbers_cm-1": "64 73 84 100 102 131 135 142 172 181 195 197 212 233 262 266 281 293 299 304 318 319 329 340 356 375 403 446 450 496 520 530 538 583 689 733 875 892 925 993 1008 1037 1050 1071 1073 1084 1091 1109 1125 1129 1151 1188 1190 1238 1376 1378 1386 1397 1401 1406 1413 1417 1424 1426 1429 1435 1437 1442 1450 1457 1465 1473 1532 2857 2867 2873 2874 2886 2909 2915 2917 2931 2937 2941 2943 2947 2968 3007 3008 3052 3057 3392 3465", "poses_and_their_eV_above_it_on_the_structures_mesh": [["Ta to 1 N and 4 Ta; N to 1 Ta (×3)", 0.0], ["Ta to 2 N and 3 Ta; N to 1 Ta (×2); N to 2 Ta", 0.54]], "structure_Å": "Ta1 0.00 0.00 1.42; C2 0.60 -3.18 2.29; H3 1.40 -3.94 2.39; H4 0.19 -2.98 3.30; H5 -0.16 -3.64 1.65; N6 1.18 -1.95 1.69; C7 2.44 -1.70 2.44; H8 2.22 -1.59 3.52; H9 2.94 -0.80 2.08; H10 3.13 -2.56 2.32; C11 -3.19 0.83 2.28; H12 -3.03 0.40 3.29; H13 -3.67 0.10 1.62; H14 -3.91 1.67 2.39; N15 -1.92 1.35 1.71; C16 -1.58 2.53 2.56; H17 -1.53 2.23 3.62; H18 -0.62 2.97 2.26; H19 -2.36 3.31 2.46; C20 0.59 0.69 4.12; H21 1.38 0.17 4.70; H22 -0.30 0.01 4.09; H23 0.29 1.59 4.68; N24 1.04 1.01 2.78; C25 2.18 1.89 2.76; H26 1.93 2.88 3.20; H27 3.02 1.47 3.35; H28 2.53 2.04 1.73; N29 -1.55 -1.41 1.50; H30 -2.46 -1.20 1.92; H31 -1.35 -2.38 1.72; Ta(s) 0.51 0.89 -1.26; Ta(s) -1.89 -1.52 -0.76; Ta(s) 1.43 -1.87 -0.49; Ta(s) -2.11 1.85 -0.44; N(s) 1.86 0.09 0.12"}, "run_times": ["a search for a fragment's poses with the learned potential PET-MAD (199 atoms): 2,743 s on 16 vCPUs (Intel Xeon).", "relaxations with a learned potential, and not DFT (199 atoms): 55 s on one shared H100.", "rev-vdW-DF2 relaxation of a slab, 3 runs (168 to 199 atoms): 202 to 2,195 s each on 16 vCPUs (Intel Xeon).", "a run of the DFT code that needed more memory, 2 runs (168 to 199 atoms): 312 to 443 s each on 16 vCPUs (AMD EPYC).", "rev-vdW-DF2 single point on a slab, with a search for lower electronic states, 2 runs (168 to 199 atoms): 890 to 977 s each on 32 vCPUs (AMD EPYC, Intel Xeon).", "r²SCAN+rVV10 single point on a slab, with a search for lower electronic states, 2 runs (168 to 199 atoms): 1,000 to 1,842 s each on 16 vCPUs (Intel Xeon).", "optB88-vdW single point on a slab, with a search for lower electronic states, 2 runs (168 to 199 atoms): 252 to 496 s each on 16 vCPUs (AMD EPYC, Intel Xeon).", "RPBE single point on a slab, with a search for lower electronic states, 2 runs (168 to 199 atoms): 190 to 431 s each on 16 vCPUs (AMD EPYC, Intel Xeon).", "rev-vdW-DF2 single point on a slab, with a search for lower electronic states (168 atoms): 192 s on 16 vCPUs (AMD EPYC).", "rev-vdW-DF2 force constants of an adsorbate by finite differences in the DFT code, 6 runs (199 atoms): 3,331 to 4,278 s each on 16 vCPUs (AMD EPYC, Intel Xeon)."]}